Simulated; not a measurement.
{"formula": "BiSbO4", "space_group": "C2/c", "property": "surface energy and band edges", "of": {"face": "(1 0 0)", "termination": "half a plane of Bi, with O at 1.12 Å beneath it as cut"}, "method": {"name": "r²SCAN on a slab, with HSE06 for the band edges that are marked so", "program": "dft", "known_error": "In our tests on ten faces, ionisation energies were on average 0.4 eV off in HSE06 and 0.8 in r²SCAN, and up to 1.1 and 1.7 too low (MgO), and seven faces' affinities 0.3 and 0.4 eV off on average, and up to 0.9 and 1.2; the surface energy is untested."}, "notes": ["The cut leaves half of one plane on each side, and a face that ends in a whole plane can have very different values.", "The cut breaks 14.8 Bi–O (2.15 to 2.31 Å) bonds per nm², besides 14.8 Bi–O (2.81 to 3.04 Å) contacts, for the two new faces together.", "The slab is bare and stoichiometric. A learned potential (PET-OMat) chose its cut and starting positions, from which r²SCAN relaxed it, with its middle held. A reconstruction may have been missed.", "The remaining notes are on the crystal's structure and ground state.", "With spin–orbit coupling a gap in r²SCAN is usually too narrow, so it needn't be nearer the real one than the gap without."], "values": {"surface_energy_J_per_m2": 0.75, "ionisation_energy_eV": 5.61, "electron_affinity_eV": 2.25, "ionisation_energy_hse06_eV": 6.28, "electron_affinity_hse06_eV": 1.99, "gap_at_face_eV": 3.36, "tensile_surface_stress_averaged_over_directions_N_per_m": -0.7, "outer_atoms_move_out_from_slab_middle_A": {"Bi": -0.64}}, "structure": {"cell": {"a": 12.056, "b": 4.917, "c": 5.507, "beta": 104.96}, "sites": [["Bi", "4e", 0, 0.2379, 0.25], ["Sb", "4c", 0.25, 0.25, 0], ["O", "8f", 0.0963, 0.0921, 0.9614], ["O", "8f", 0.1879, 0.4599, 0.6828]], "relaxed_in": "r²SCAN", "starting_structure": "a measured one from the Crystallography Open Database", "slab": {"atoms": 36, "thickness_A": 17.5, "surface_cell": {"a": 4.92, "b": 5.51, "gamma": 90.0}}}, "ground_state": {"method": "r²SCAN", "program": "dft", "energy_above_hull_meV_per_atom": 0, "magnetic_order": "none"}, "notes_on_the_results": {"notes": ["The values leave out spin–orbit coupling, which takes the crystal's gap from 3.36 to 3.17 eV, and can move both band edges.", "The remaining notes are on the crystal's structure and ground state.", "Without spin–orbit coupling, a wide gap in r²SCAN of an oxide of Bi is typically within about 10% of the measured edge of absorption."]}, "run_times": {"this_property": ["The learned potential PET-OMat, first guess at the structure, which DFT may not use (12 atoms): 8 s on 4 vCPUs (Intel Xeon).", "The learned potential PET-OMat, screening and relaxations of candidate slabs, 3 runs (at most 128 atoms): from 84 s (1 face) to 8.4 min (14 faces) on 16 vCPUs, summing to 12 min.", "r²SCAN relaxation in a fixed cell, 6 runs (cell with vacuum): from 14 s (24 atoms, 12 k-points, 8 steps) to 3.3 min (144 atoms, 4 k-points, 10 steps) on 16 vCPUs (AMD EPYC), summing to 6.5 min.", "r²SCAN single point, 7 runs (cell with vacuum): from 10 s (24 atoms, 20 k-points) to 66 s (144 atoms, 5 k-points) on 16 vCPUs (AMD EPYC), summing to 3.0 min.", "r²SCAN single point, 5 runs: from 9 s (12 atoms, 100 k-points) to 23 s (36 atoms, 4 k-points, cell with vacuum) on 4 vCPUs (AMD EPYC), summing to 74 s.", "r²SCAN single point with band energies, 3 runs (cell with vacuum): from 35 s (36 atoms, 20 k-points, bands at 38 k-points) to 2.5 min (144 atoms, 5 k-points, bands at 13 k-points) on 16 vCPUs (AMD EPYC), summing to 3.9 min.", "r²SCAN single point with band energies, 2 runs (12 atoms, 48 k-points, bands at 1 k-point): 8 s each on 4 vCPUs (AMD EPYC).", "HSE06 single point with band energies (12 atoms, 48 k-points, bands at 1 k-point): 17 s on 16 vCPUs (AMD EPYC).", "HSE06 single point, 2 runs (cell with vacuum): 2.6 min (24 atoms, 9 k-points) and 5.2 min (36 atoms, 4 k-points) on 16 vCPUs (AMD EPYC).", "HSE06 single point (96 atoms, 3 k-points, cell with vacuum): 79 min on 32 vCPUs (AMD EPYC).", "Together these used 51 vCPU-hours.", "These runs were for 3 cuts of its faces together."]}}